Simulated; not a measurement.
{"fragment": "CH3", "formula": "CH3", "covered_by": "CH3C*, 6 in the cell, or 5.8 a nm²", "face": "Ir(111)", "about": "Part of a network of reactions for the thermal atomic layer deposition of Ir on itself. The slab was cut from the crystal at rev-vdW-DF2's lattice (a = 3.859 Å), and is 11.1 Å thick, with its lowest 67% of atoms held. In rev-vdW-DF2's tests of this slab with Cl, CO and an adatom, a finer k-mesh than the energies' moved an energy of adsorption by up to 0.02 eV (1.0%), a wider cell (where the site was the same) by 0.05 eV (2.3%), and more held layers by 0.06 eV (2.9%), where the percentages are of those energies' mean size.", "method": "Plane-wave PAW DFT in our DFT code. rev-vdW-DF2 made the structures and vibrations, from starts that learned potentials proposed, and r²SCAN+rVV10, optB88-vdW and RPBE are single points on those structures. optB88-vdW is close kin to rev-vdW-DF2, so their agreement shows little. RPBE has no dispersion, so it binds large fragments too weakly, to the slab and to each other. A star marks what is adsorbed. Energies are electronic, with no zero-point energy unless they say so. PET-MAD ran with D3 dispersion. The slab is Ir96, with its lowest 64 atoms held, in a cell of 1.03 nm² by 27.5 Å, with a dipole correction. Its k-mesh is 2×2 shifted for structures and 3×3 shifted for energies, which are extrapolated from a Gaussian smearing of 0.2 eV. Each energy had a search for lower electronic states. rev-vdW-DF2's also tested for a magnet, and the other methods have spin only where it found one. In a bond or a structure the slab's atoms are marked (s) and the layer's (l), and z is from the slab's highest atom under the layer alone. Atoms count as bonded within 1.22 times the sum of their covalent radii plus 0.1 Å, and hollows of different stacking aren't told apart. Wavenumbers are with the slab held still, so by the reduced mass the stretch of a bond to one of its atoms is too low, by up to about half where that atom is much the lighter. The layer is held still too, so the stretch of a heavy atom's bond to one of its light atoms can be several times too low. The layer's copies are spectators, and whatever the equation names is added to them. Every structure has that same count, which stay whole on the slab but are arranged anew, and its energy is taken against the layer alone, as its own search arranged it, which needn't be the lowest way. What is added can squeeze the spectators into the rest of a small cell, which can cost more than on a wide face at this coverage. Only a metal atom that is added, bare or in a complex, may bond to spectators, and not if one of its ligands is their like. Any other bond to one counts as another species, and so as another step. Whether such a layer would form, or last at a process's temperature, isn't tested here.", "the_layer_alone_in_rev-vdW-DF2": {"copies_by_their_bonds": {"C to 3 Ir": 6}}, "known_errors": ["Against 9 binding energies of H, O and small molecules on Ru, Rh and Ir, derived from measurements, the mean absolute error was 0.33 eV (29% of the mean size) in rev-vdW-DF2, 0.49 (43%) in r²SCAN+rVV10, 0.33 (29%) in optB88-vdW and 0.29 (25%) in RPBE. In rev-vdW-DF2, all of them were too strong. RPBE's error is mostly that of NH₃ and two alkanes, which it binds too weakly or not at all. In rev-vdW-DF2, 7 differences between them of over 0.2 eV (0.61 on average) were 25% off, and 100% had the right sign. So rev-vdW-DF2 missed our pass mark (0.2 eV and 25%, with differences under 50% off and 85% right in sign). Trends between faces are barely tested. No measured case had a halogen, a precursor or a large ligand, or was on Mo or a compound.", "That check is of clean faces. Among spectators only two values were checked, water's binding among O on Ru and CO's barrier to burning among O on Rh (with 0.44 of a layer, against the measured 0.5), and the mean absolute error was 0.18 eV (20% of the mean size) in rev-vdW-DF2, 0.33 (37%) in r²SCAN+rVV10, 0.18 (21%) in optB88-vdW and 0.27 (30%) in RPBE. These are too few for a pass.", "A lower arrangement may exist. A fragment that is no step's reactant has seldom had such a start.", "Of 161 random states and tops on covered faces, a search twice as long from another seed found one lower by over 0.1 eV for 29 (18%), by 1.12 eV at most, and only a higher one for 25. It found one for 1 of the 2 that had none.", "In 14 random cases with no spin in the narrower cells, VASP's r²SCAN+rVV10 gave the saddles' heights over their two ends within 0.008 eV of this program's on average (1.0% of their mean size), and 0.04 eV at worst."], "search": "The learned potential PET-MAD relaxed 72 starts, and then 32 changes to the lowest. Some were set aside, as a spectator broke up (20 starts). Another learned potential relaxed the lowest again. DFT relaxed 3 of the proposed structures.", "reaction": "CH3(g) → CH3*", "its_energy_eV": {"covered": {"rev-vdW-DF2": -2.11, "r²SCAN+rVV10": -2.04, "optB88-vdW": -2.08, "RPBE": -1.38, "range": "0.73 eV, 38% of their mean size (0.07 eV without RPBE)", "signs": "agree"}, "clean": {"rev-vdW-DF2": -2.22, "r²SCAN+rVV10": -2.16, "optB88-vdW": -2.19, "RPBE": -1.69}}, "rise_from_the_clean_face_eV": {"rev-vdW-DF2": 0.12, "r²SCAN+rVV10": 0.12, "optB88-vdW": 0.11, "RPBE": 0.3, "range": "0.19 eV, 117% of their mean size (0.01 eV without RPBE)", "signs": "agree"}, "in_rev-vdW-DF2": {"bonded": "C to 1 Ir", "bonded_on_the_clean_face": "C to 1 Ir", "bonds_to_the_slab_Å": {"C1–Ir(s)": [2.14]}, "own_bonds_Å": {"C1–H2": 1.1, "C1–H3": 1.1, "C1–H4": 1.1}, "bader_charge_e": -0.17, "bader_charges_e": {"C1": -0.14, "H2": -0.01, "H3": -0.01, "H4": -0.01}, "work_function_eV": {"the_layer_alone": 3.91, "with_it": 3.9}, "wavenumbers_cm-1": "69 162 162 472 750 751 1150 1392 1394 2934 3020 3021", "to_the_nearest_spectators_Å": ["H4–H(l) 2.42", "H2–H(l) 2.43", "H3–H(l) 2.43"], "structure_Å": "C1 0.00 0.00 2.07; H2 -0.41 0.95 2.44; H3 -0.62 -0.83 2.43; H4 1.03 -0.12 2.43; Ir(s) -0.01 0.00 -0.08; H(l) 3.02 -1.34 3.05; H(l) -0.36 3.30 3.04; H(l) -2.68 -1.95 3.04"}, "run_times": ["a search for a fragment's layers with the learned potential PET-MAD (156 atoms): 2,555 s on 16 vCPUs (AMD EPYC).", "anneals by molecular dynamics, and relaxations with a learned potential, and not DFT (126 atoms): 113 s on one shared H100.", "relaxations with a learned potential, and not DFT, 2 runs (126 to 130 atoms): 1 s each on one shared H100.", "rev-vdW-DF2 relaxation of a slab in our DFT code, 7 runs (126 to 130 atoms): 66 to 224 s each on 16 vCPUs (AMD EPYC, Intel Xeon).", "rev-vdW-DF2 single point on a slab in our DFT code, with a search for lower electronic states, 3 runs (126 to 130 atoms): 61 to 1,886 s each on 16 vCPUs (AMD EPYC, Intel Xeon).", "a search for a fragment's poses with the learned potential PET-MAD (100 atoms): 99 s on 16 vCPUs (AMD EPYC).", "a search for a fragment's poses among spectators with the learned potential PET-MAD (130 atoms): 334 s on 16 vCPUs (AMD EPYC).", "r²SCAN+rVV10 single point on a slab in our DFT code, with a search for lower electronic states, 2 runs (126 to 130 atoms): 242 to 298 s each on 16 vCPUs (AMD EPYC).", "optB88-vdW single point on a slab in our DFT code, with a search for lower electronic states, 2 runs (126 to 130 atoms): 75 to 102 s each on 16 vCPUs (AMD EPYC).", "RPBE single point on a slab in our DFT code, with a search for lower electronic states, 2 runs (126 to 130 atoms): 61 to 113 s each on 16 vCPUs (AMD EPYC, Intel Xeon).", "rev-vdW-DF2 force constants of an adsorbate by finite differences in our DFT code (130 atoms): 471 s on 16 vCPUs (Intel Xeon)."]}